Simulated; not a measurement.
{"formula": "YBiO4", "space_group": "I4_1/a", "property": "refractive index and optical absorption", "method": {"name": "r²SCAN by independent particles, moved to HSE06's gap, without excitons, local fields, phonons or spin–orbit coupling", "program": "dft", "known_error": "In our tests on 54 crystals with direct gaps over 1.2 eV, it missed the refractive index measured below the gap by 3% on average, while Abbe numbers were about a quarter too high, and absorption near the edge was often only half the measured."}, "notes": ["The onsets share the error of HSE06's gap. In our tests on 150 semiconductors to which it gave 1 to 4 eV, HSE06 missed the measured gap by 0.3 eV on average, and was up to about 1 eV too narrow in ionic ones.", "The remaining notes are on the crystal's structure and ground state.", "The gap in r²SCAN is typically 20 to 30% too narrow, by our tests."], "caution": "The crystal's structure or ground state is in some doubt; see the notes after the results.", "structure": {"origin_choice": 2, "cell": {"a": 5.327, "c": 11.164}, "sites": [["Y", "4a", 0, 0.25, 0.125], ["Bi", "4b", 0, 0.25, 0.625], ["O", "16f", 0.1994, 0.0063, 0.2799]], "relaxed_in": "r²SCAN", "starting_structure": "a calculated one from the Alexandria database"}, "values": {"refractive_index_at_long_wavelengths": 2.24, "electronic_permittivity": 5.01, "refractive_index_at_589_nm": 2.4, "refractive_index_at_589_nm_by_polarisation": {"across c": 2.44, "along c": 2.33}, "birefringence_at_long_wavelengths": 0.096, "birefringence_at_589_nm": 0.106, "abbe_number": null, "onset_of_direct_absorption_at_1_per_μm_eV": 2.54, "onset_above_band_gap_eV": 0.07, "onset_of_direct_absorption_at_10_per_μm_eV": 3.08, "direct_absorption_at_589_nm_per_μm": 0, "efficiency_of_an_ideal_solar_cell_0.5_μm_thick_by_direct_absorption_percent": 11.2}, "ground_state": {"method": "r²SCAN", "program": "dft", "energy_above_hull_meV_per_atom": 8, "magnetic_order": "none"}, "notes_on_the_results": {"notes": ["Every transition is moved up by 1.03 eV, which makes the least direct gap 2.54 eV, as in HSE06. The band gap in HSE06 is 2.47 eV, and without phonons nothing is absorbed between the two.", "The transition across r²SCAN's least direct gap, at Γ, is allowed: its Kane energy 2|p|²/m is 2.52 eV, as a mean over polarisations (2.4 across c and 2.7 along c). That is summed over the 3 transitions within about 0.03 eV of the lowest.", "The polarisations' onsets lie close together: their spread, from where one reaches 1 per μm to where all do, is 0.01 eV.", "Up to 10 eV, the mean ε₂, smoothed, has peaks of 5.1 at 4.5 eV, 2.7 at 7.6 eV and 5.9 at 9.1 eV.", "The mean index rises by 0.2979 from 656 to 486 nm, for an Abbe number of 4.7, which doesn't count, since the crystal absorbs at or near those wavelengths.", "Sunlight (AM1.5G) offers 6.5 mA/cm² above the band gap of 2.47 eV, of which a film 500 nm thick on a mirror, with no reflection at its front, absorbs 5.6 by direct transitions. With only the radiative loss of a perfect absorber with that gap, a film's efficiency would be 11.2%.", "The remaining notes are on the crystal's structure and ground state.", "The crystal lies 8 meV per atom above another structure of this formula, one built by analogy with a form of YTaO₄, in space group P2/c."]}, "run_times": {"this_property": ["HSE06 single point with band energies (12 atoms, 5×5×5 k-mesh, bands at 5 k-points): 29 s on 16 vCPUs (AMD EPYC).", "r²SCAN single point with independent-particle optics, 2 runs (12 atoms, 128 k-points): 11 s (1 k-point for the optics, 28 empty bands) and 1.9 min (46 empty bands) on 4 vCPUs (AMD EPYC).", "Together these used 16 vCPU-minutes."]}}